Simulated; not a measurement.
{"formula": "CuCl", "space_group": "F-43m", "property": "the band gap in LAK, TASK, mTASK or HLE17, semilocal stand-ins for a hybrid", "method": {"name": "a meta-GGA made for gaps, starting from the crystal as relaxed in r²SCAN", "program": "VASP 6.6.1", "settings": {"functional": "HLE17"}, "run_in": "HLE17", "in_general": "Each meta-GGA is self-consistent on the ground state's structure and magnetic order, without spin–orbit coupling. In our tests against measured gaps, mean errors for s–p semiconductors and wide-gap insulators were: TASK +0.1 and −0.5 eV, mTASK +0.4 and +0.5, LAK −0.2 and −2.4, HLE17 −0.3 and −1.7, and r²SCAN −0.6 and −2.5. All were low for oxides with empty d shells, and TASK averaged −0.7 in oxides and fluorides. VASP gives the levels, and our own scripts find the band edges. Any check in GPAW calls Libxc through a wrapper of our own for LAK and HLE17, and makes some of its PAW files afresh.", "caveats": ["HLE17's authors scaled its exchange and correlation empirically, partly to match semiconductors' measured band gaps, and this crystal may have been among those used."]}, "structure": {"cell": {"a": 5.357}, "sites": [["Cu", "4a", 0, 0, 0], ["Cl", "4c", 0.25, 0.25, 0.25]], "relaxed_in": "r²SCAN", "starting_structure": "a measured one from the Crystallography Open Database"}, "values": {"band_gap_in_HLE17_in_eV": 2.2, "excess_of_the_least_direct_gap_over_the_band_gap_in_HLE17_in_eV": 0}, "notes_on_the_results": {"notes": ["Band gap in HLE17, by VASP, on the structure that r²SCAN gave: 2.20 eV, direct, at Γ.", "Band gap in r²SCAN itself, by our DFT code in the ground state: 0.97 eV, direct, at Γ."]}, "run_times": {"this_calculation": ["VASP, HLE17 ground state and band-edge search (2 atoms, 8×8×8 k-mesh): 43 s on 16 vCPUs (AMD EPYC)."]}}